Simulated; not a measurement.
{"material": "an amorphous solid of 10.0% Ga, 25.0% Ge, 65.0% Se by atoms", "nominal_atomic_percent": {"Ga": 10.0, "Ge": 25.0, "Se": 65.0}, "how_its_cells_were_made": "A learned potential (a NEP) cooled 6 melts of about 100 atoms (starting temperature 1200 K) at 0.7 K/ps, under 0.3 GPa, and another, PET-MAD, annealed them. VASP, in r²SCAN+rVV10 without spin, then relaxed each glass's atoms and volume at 0 K. The melts were cooled under a load, which was chosen to bring six trial glasses near their measured densities. So fast a quench leaves more disorder than a real glass has, and the composition may really crystallise or unmix.", "cell": "Number 5 of 6. One cell's values scatter about the glass's.", "atoms_in_the_cell": {"Ga": 10, "Ge": 25, "Se": 65}, "structure": {"method": "A learned potential's quench, last relaxed in r²SCAN+rVV10 by our DFT code.", "cubic_cell_side_angstrom": 14.299, "positions_angstrom": {"Ga": [[13.19, 10.06, 3.41], [9.96, 12.27, 0.92], [1.52, 2.41, 6.56], [5.14, 3.17, 3.49], [8.35, 6.79, 8.65], [1.82, 7.66, 8.57], [12.3, 11.03, 12.65], [12.66, 6.98, 5.61], [1.09, 4.69, 8.46], [11.09, 0.19, 12.47]], "Ge": [[2.91, 5.77, 5.59], [6.65, 4.9, 0.63], [9.91, 8.71, 6.9], [4.4, 5.72, 0.2], [8.24, 12.92, 9.16], [5.68, 10.66, 12.93], [10.08, 1.61, 0.66], [9.92, 4.67, 6.58], [5.07, 10.55, 4.62], [3.35, 9.63, 6.86], [14.15, 12.21, 1.18], [6.48, 7.06, 12.0], [5.7, 6.82, 3.31], [2.9, 2.55, 12.57], [8.08, 1.4, 7.34], [11.37, 11.79, 5.99], [5.08, 1.63, 9.74], [4.22, 13.57, 11.33], [3.28, 0.56, 4.26], [11.6, 5.21, 1.13], [7.6, 3.88, 10.35], [14.16, 4.35, 13.68], [13.26, 7.8, 12.75], [11.53, 14.29, 8.71], [6.7, 11.14, 1.43]], "Se": [[7.92, 5.34, 12.92], [13.58, 3.71, 1.54], [14.14, 12.48, 13.18], [2.82, 9.81, 4.54], [12.86, 10.37, 10.42], [9.64, 10.33, 5.2], [11.94, 6.31, 11.38], [3.04, 13.34, 2.45], [7.6, 6.59, 1.94], [11.98, 8.03, 7.63], [7.41, 9.23, 11.99], [4.41, 3.52, 11.0], [9.36, 1.02, 9.34], [13.55, 11.1, 5.6], [8.67, 9.12, 8.87], [0.33, 9.18, 11.43], [4.05, 11.21, 11.27], [8.93, 2.73, 5.58], [4.06, 7.43, 7.47], [3.23, 3.99, 7.39], [4.18, 7.02, 12.53], [10.88, 12.0, 8.39], [4.98, 9.66, 0.66], [6.34, 2.72, 1.45], [12.26, 0.85, 0.14], [10.82, 13.97, 5.23], [11.84, 9.11, 14.05], [5.69, 5.03, 4.88], [11.92, 4.66, 5.45], [5.96, 12.35, 3.36], [12.33, 0.8, 6.64], [0.63, 2.83, 11.99], [6.68, 12.61, 13.83], [6.31, 2.87, 8.09], [0.8, 10.23, 1.95], [6.46, 0.18, 11.05], [12.45, 7.8, 3.44], [6.32, 6.07, 9.74], [11.87, 4.45, 12.82], [2.62, 2.66, 3.14], [12.71, 0.32, 10.66], [6.57, 8.72, 4.44], [1.42, 6.11, 10.28], [7.32, 13.56, 6.95], [3.59, 6.79, 2.19], [3.32, 0.3, 13.27], [0.6, 6.47, 6.7], [5.49, 1.19, 4.79], [1.65, 10.02, 8.42], [9.8, 4.81, 9.04], [14.25, 2.65, 8.33], [8.84, 10.25, 1.62], [2.88, 3.9, 0.22], [0.63, 6.58, 13.91], [1.02, 3.68, 4.53], [10.17, 12.23, 12.75], [9.24, 1.74, 12.72], [3.32, 0.13, 9.28], [8.55, 6.66, 6.16], [9.83, 3.63, 1.85], [12.01, 12.04, 2.3], [8.89, 14.2, 1.86], [1.86, 0.13, 6.03], [0.89, 14.25, 1.91], [5.11, 11.22, 6.9]]}}, "density": {"method": "The volume that VASP's r²SCAN+rVV10 gave after the learned potential's quench.", "known_error": "It was about 4% under the measured density in 32 chalcogenide glasses and films.", "g_per_cm3": 4.34}, "thermal_conductivity": {"method": "Calculated by the harmonic theory of Allen and Feldman, in r²SCAN+rVV10 without spin, by our plane-wave PAW DFT code. That relaxed the cell's atoms again at its volume, to 0.003 eV/Å, and found its force constants by perturbation theory, at 420 eV and Γ. They were interpolated to 4×4×4 wavevectors, with the long-ranged forces of the Born charges. A mode's diffusivity sums its couplings to the others by the heat flux, and we gave that sum's delta function a Gaussian's standard deviation of 0.42 meV, which is four spacings of the lower half of the modes. The modes have Bose–Einstein statistics, and the structure is frozen at every temperature. Anharmonicity, the long free paths of sound waves, any electrons' heat and a film's interfaces are left out.", "known_error": "It usually reads low, and it failed its check on changes. For about 35 chalcogenide glasses and films at room temperature, it gave a median of about 0.75 of the measured value, and 0.6 to 1.15 for eight in ten. Most bulk selenides read about 0.7, as did Ge₂Sb₂Te₅, the best-measured film, while one laboratory's films and two Te-rich glasses mostly read high. It followed the changes among bulk Ge–Ga–Se glasses, but among like tellurides it did worse than assuming none. Other temperatures are unchecked, and many such glasses soften or crystallise below 600 K.", "at_300_k_w_per_m_k": 0.154, "along_x_y_and_z_at_300_k_w_per_m_k": [0.133, 0.176, 0.153], "by_temperature_w_per_m_k": {"100 K": 0.135, "150 K": 0.145, "200 K": 0.15, "250 K": 0.152, "300 K": 0.154, "400 K": 0.155, "500 K": 0.156, "600 K": 0.157}}, "dielectric_response": {"method": "Perturbation theory in r²SCAN+rVV10 by our DFT code, on one shifted k-point, with the ions' part from the harmonic modes at Γ. One soft mode can dominate that part in a cell.", "known_error": "These weren't checked against measurements, and defect levels in a quenched cell's gap can inflate them. In 99 chalcogenide cells the electronic constant was a median 6% above that of a method in VASP, and the static one 9%.", "electronic_dielectric_constant": 6.76, "static_dielectric_constant": 10.9, "mean_born_charges_e": {"Ga": 2.29, "Ge": 2.4, "Se": -1.28}}, "run_times": ["r²SCAN+rVV10 relaxation, perturbation theory with a field and Allen–Feldman sums in our DFT code (100 atoms): 2,873 s on 16 vCPUs (AMD EPYC)."]}